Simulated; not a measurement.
{"formula": "Tl3Pu2Br8", "space_group": "C2/m", "property": "electric field gradients and quadrupole couplings", "method": {"name": "r²SCAN+U (U = 1 eV on Pu)", "program": "dft", "known_error": "In our tests on 74 crystals, none a known magnet or with a U, 83 quadrupole couplings lay typically 10% from the measured ones, but small ones can be far off, and in four salts with nearly degenerate d orbitals Fe's Mössbauer splittings were mostly 1.6 to 3 times too large."}, "notes": ["The gradients are for atoms at rest. Vzz is the tensor's principal value of largest size. A coupling is the size of eQVzz/h, for the isotope's tabulated quadrupole moment Q (Stone, IAEA, INDC(NDS)-0833, 2021). A site's number counts its element's sites in the structure's order.", "Spin–orbit coupling is left out, which can move the gradients at and beside Tl and Pu. In our tests it moved some heavy elements' by next to nothing, and Bi's in Bi₂Se₃ by over half.", "We haven't compared a gradient at Tl1 and Tl2 with measurement, so the known error doesn't cover it.", "The gradients are those of the magnetic state, whose order, uneven filling of the orbitals or slight distortion can give a site a gradient or an asymmetry that the structure's symmetry forbids. Where it makes a site's atoms differ, the largest is given. An NQR line leaves out the hyperfine field of that order, which would split it.", "The remaining notes are on the crystal's structure and ground state.", "The ground state's moments on plutonium are the spins alone, without the orbital moments that spin–orbit coupling brings. The real moments on plutonium, and their order, may be quite different, and in many such metals they vanish.", "r²SCAN+U can choose the wrong magnetic order, or give one to a crystal that really has none."], "caution": "Some of these results are doubtful; see the notes after them.", "values": {"sites": {"Tl1": {"Vzz_1e21_V_per_m2": -7.21, "asymmetry": 0.46}, "Tl2": {"Vzz_1e21_V_per_m2": 10.5, "asymmetry": 0.33}, "Pu": {"Vzz_1e21_V_per_m2": null}, "Br1": {"Vzz_1e21_V_per_m2": 9.56, "asymmetry": 0.12, "Vzz_axis": "towards a neighbouring Pu", "isotope": "79Br", "quadrupole_coupling_size_MHz": 71.3, "highest_NQR_line_MHz": 35.7}, "Br2": {"Vzz_1e21_V_per_m2": 4.33, "asymmetry": 0.57, "Vzz_axis": "at 20° to its shortest bond (to Pu)", "isotope": "79Br", "quadrupole_coupling_size_MHz": 32.3, "highest_NQR_line_MHz": 17.0}, "Br3": {"Vzz_1e21_V_per_m2": -7.87, "asymmetry": 0.69, "Vzz_axis": "at 81° to its shortest bond (to Pu)", "isotope": "79Br", "quadrupole_coupling_size_MHz": 58.8, "highest_NQR_line_MHz": 31.6}}}, "structure": {"cell": {"a": 16.511, "b": 9.053, "c": 7.216, "beta": 107.87}, "sites": [["Tl", "2a", 0, 0, 0], ["Tl", "4h", 0, 0.2588, 0.5], ["Pu", "4i", 0.2538, 0, 0.5162], ["Br", "4i", 0.1348, 0, 0.7452], ["Br", "4i", 0.3631, 0, 0.27], ["Br", "8j", 0.1483, 0.2395, 0.2666]], "relaxed_in": "r²SCAN+U (U = 1 eV on Pu)", "starting_structure": "a calculated one from the Alexandria database"}, "ground_state": {"method": "r²SCAN+U", "program": "dft", "energy_above_hull_meV_per_atom": 72, "magnetic_order": "ferromagnetic", "kind_of_order_is_decided_in_this_method": false}, "notes_on_the_results": {"notes": ["In 10²¹ V/m², Vzz comes out as +12.7 (asymmetry 0.03) at Pu. That isn't given as a value, since the f shell may be partly filled, and this calculation can't be relied on for which of its orbitals are filled.", "By Löwdin's projections, Br1's p orbital along the axis of Vzz holds 1.73 electrons, and the two across it 1.82 each on average; Br2's p orbital along the axis of Vzz holds 1.77 electrons, and the two across it 1.80 each on average; Br3's p orbital along the axis of Vzz holds 1.81 electrons, and the two across it 1.76 each on average. These counts move charge from anions to cations, so they compare only between sites with like neighbours, and to about 0.03 electron. In our tests an imbalance of under 0.2 electron followed the gradient poorly.", "At Tl1 and Tl2, a coarser mesh of k-points may change the gradient by up to a quarter, or by 0.04 × 10²¹ V/m² where it is small.", "The remaining notes are on the crystal's structure and ground state.", "The magnetic order is undecided, since the lowest states are too close to rank with confidence.", "The electrons with a U may settle in several states, and this is the lowest that a search found in this cell.", "The crystal comes out as a metal with its U, which suits insulators: a U favours moments, and an order of charges or orbitals that would open a gap can be missed."]}, "run_times": {"this_property": ["r²SCAN+U single point with electric field gradients, 2 runs (13 atoms, spin-polarised): 80 s (189 k-points) and 4.5 min (392 k-points) on 16 vCPUs (Intel Xeon).", "r²SCAN+U single point (13 atoms, 240 k-points, spin-polarised): 3.0 min on 16 vCPUs (Intel Xeon).", "Together these used 2.3 vCPU-hours."]}}